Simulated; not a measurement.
{"formula": "Ca3Ni4Si4", "space_group": "I-43m", "property": "phonon-limited electrical resistivity", "method": {"name": "Harmonic phonons and their coupling to the electrons by linear response in r²SCAN, without spin–orbit coupling, and then the Boltzmann equation, whose result our own script scales to the converged plasma energy", "program": "dft", "known_error": "In our tests it gave 0.35 to 1.6 times the measured resistivities of 37 compounds, and typically 0.85 times."}, "notes": ["The mesh of phonons stands for a supercell 12 Å wide. The electrons' smearing of 0.4 eV, with which the phonons were calculated, can hide a weak charge-density wave. For the sums over the Fermi surface, the phonons and their coupling were interpolated onto a much denser mesh.", "The wire is a square one along an edge of the cubic cell, whose walls scatter every electron diffusely. Wires in other directions may differ: in our two tests on cubic metals, they gave up to 7% more in NiAl, and about twice as much in ReO₃.", "In our tests on 20 superconductors, λ in r²SCAN was typically 1.5 times the value inferred from experiment."], "caution": "Some of these results are doubtful; see the notes after them.", "structure": {"cell": {"a": 7.15}, "sites": [["Ca", "6b", 0, 0.5, 0.5], ["Ni", "8c", 0.1335, 0.1335, 0.1335], ["Si", "8c", 0.3134, 0.3134, 0.3134]], "relaxed_in": "r²SCAN", "starting_structure": "a calculated one from the Alexandria database"}, "values": {"resistivity_300K_microohm_cm": 37, "resistivity_rise_300K_percent_per_K": 0.39, "resistivity_77K_microohm_cm": 4.4, "resistivity_of_8nm_wire_along_best_of_three_axes_300K_microohm_cm": 49, "current_weighted_mean_free_path_300K_nm": 5.2, "drude_lifetime_300K_fs": 13, "electronic_thermal_conductivity_by_wiedemann_franz_300K_W_per_m_K": 20, "plasma_energy_eV": 3.2, "root_mean_square_fermi_speed_1e6_m_per_s": 0.32, "states_of_both_spins_at_fermi_level_per_eV_per_atom": 0.64, "electron_phonon_coupling_lambda": 0.37, "transport_electron_phonon_coupling": 0.37, "phonon_energy_below_which_half_of_the_transport_coupling_lies_meV": 22, "phonon_energy_below_which_half_of_the_resistivity_at_77K_lies_meV": 19}, "ground_state": {"method": "r²SCAN", "program": "dft", "energy_above_hull_meV_per_atom": 8, "magnetic_order": "none"}, "notes_on_the_results": {"notes": ["The density of states is averaged over much less than 0.1 eV, and a mean over that range differs from it.", "In μΩ cm, the resistivity is 1207 times the transport coupling, λ_tr, over the square of the plasma energy in eV, times 0.92 for how fully 300 K excites the phonons, and times 0.90 for the rest: the current favours the states that scatter least, and the bands change within kT of the Fermi level. The rise with temperature and the value at 77 K are by Ziman's formula, which at 77 K lay 10 to 80% above the full Boltzmann equation in our tests.", "The mean free path isn't scaled to the converged plasma energy, and its convergence with the mesh for the Fermi surface wasn't checked. With an eighth of the points on the mesh for the Fermi surface, the resistivity comes out within 1%, and the wire's differs by under 1%. The density of states on the mesh for the Fermi surface is 3% above the converged one, so λ is probably about as much too high. The figure that is given for the states at the Fermi level is the converged one, and not the mesh's. The phonons' own mesh wasn't refined."]}, "run_times": {"this_property": ["r²SCAN single point, 2 runs (11 atoms): 6 s (4×4×4 k-mesh) and 14 s (8×8×8 k-mesh) on 4 vCPUs (Intel Xeon).", "r²SCAN relaxation (11 atoms, 6×6×6 k-mesh, 2 steps): 14 s on 4 vCPUs (Intel Xeon).", "r²SCAN DFPT electron–phonon coupling with its ground state, Boltzmann resistivity and Eliashberg equations (11 atoms, 6×6×6 k-mesh, 2×2×2 q-mesh, 14×14×14 fine k- and q-mesh): 18 min on 16 vCPUs (Intel Xeon).", "Together these used 4.8 vCPU-hours."]}}